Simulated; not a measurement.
{"formula": "Ba3CaCuSi6O17", "space_group": "Ama2", "property": "effective masses", "method": {"name": "r²SCAN without spin–orbit coupling or phonons, as the bare bands' conductivity masses, averaged over each edge's carriers at 300 K", "program": "The DFT code and BoltzTraP2 26.3.1"}, "notes": ["A carrier's mass is the harmonic mean over directions.", "The distance to the next band is the least at one k-point, among the states within 0.1 eV of the edge.", "A density-of-states mass is that of one band with both spins which would hold as many carriers.", "The moments are held in their order, which a real crystal may have lost at 300 K. Another order, even of nearly the same energy, can halve or double a heavy mass.", "Values are capped at 50 mₑ. A heavier mass is only rough, and the interpolation's noise can make it far too light.", "Coordinates of k are in the reciprocal axes of the conventional cell.", "The remaining notes are on the crystal's structure and ground state.", "r²SCAN can choose the wrong magnetic order, or give one to a crystal that really has none."], "caution": "Some of these results are doubtful; see the notes after them.", "structure": {"cell": {"a": 16.082, "b": 7.091, "c": 14.411}, "sites": [["Ba", "4b", 0.25, 0.0331, 0], ["Ba", "8c", 0.113, 0.2583, 0.2541], ["Ca", "4a", 0, 0, 0.0086], ["Cu", "4a", 0, 0, 0.5317], ["Si", "4b", 0.25, 0.0198, 0.4218], ["Si", "4b", 0.25, 0.0386, 0.6271], ["Si", "8c", 0.089, 0.2653, 0.8797], ["Si", "8c", 0.0942, 0.2838, 0.6665], ["O", "4b", 0.25, 0.1288, 0.5224], ["O", "4b", 0.25, 0.1735, 0.343], ["O", "4b", 0.25, 0.3163, 0.1352], ["O", "8c", 0.0056, 0.3054, 0.9387], ["O", "8c", 0.0096, 0.193, 0.6268], ["O", "8c", 0.0743, 0.3507, 0.7745], ["O", "8c", 0.1081, 0.0443, 0.8844], ["O", "8c", 0.1203, 0.4667, 0.6092], ["O", "8c", 0.1671, 0.1226, 0.678], ["O", "8c", 0.1692, 0.3806, 0.923]], "relaxed_in": "r²SCAN", "starting_structure": "a calculated one from the Materials Project"}, "values": {"electron_mass_mₑ": "over 50", "electron_masses_by_direction_mₑ": {"along c": 35, "along b": 46, "along a": "over 50"}, "electron_density_of_states_mass_mₑ": 9.5, "effective_density_of_conduction_states_at_300_K_per_cm3": 7.4e+20, "conduction_bottom_at": "zone-boundary point k = (0, 0, 1)", "distance_to_the_next_conduction_band_of_its_spin_eV": 0.0, "distance_to_the_conduction_bottom_of_the_other_spin_eV": 2.16, "hole_mass_mₑ": 17, "hole_masses_by_direction_mₑ": {"along b": 7.8, "along c": 23, "along a": "over 50"}, "hole_density_of_states_mass_mₑ": 9.1, "effective_density_of_valence_states_at_300_K_per_cm3": 6.9e+20, "valence_top_at": "near k = (0, 0.43, 0)", "distance_to_the_next_valence_band_of_its_spin_eV": 0.0, "distance_to_the_valence_top_of_the_other_spin_eV": 0.78}, "ground_state": {"method": "r²SCAN", "program": "dft", "energy_above_hull_meV_per_atom": 9, "magnetic_order": "ferromagnetic", "kind_of_order_is_decided_in_this_method": false}, "notes_on_the_results": {"notes": ["Electrons, whose edge lies at the zone-boundary point k = (0, 0, 1): 34.7 mₑ along c, 46.4 along b and 720 along a, with a harmonic mean of 58. Their density-of-states mass, that of one band with both spins which would hold as many carriers as all their valleys do, is 9.51 mₑ. At the edge's own wavevector, the next band of its spin lies 0.01 eV higher. Among the states within 0.1 eV of the edge, that vertical distance falls to zero. The other spin's edge lies about 2.16 eV higher.", "Holes, whose edge lies at a point near k = (0, 0.43, 0): 7.76 mₑ along b, 22.6 along c and 220 along a, with a harmonic mean of 16.9. Their density-of-states mass, that of one band with both spins which would hold as many carriers as all their valleys do, is 9.09 mₑ. At the edge's own wavevector, the next band of its spin lies 0.01 eV lower. Among the states within 0.1 eV of the edge, that vertical distance falls to zero. The other spin's edge lies about 0.78 eV lower.", "The gap of these bands, 2.01 eV, is well under HSE06's, 4.41, but HSE06 can overstate the gaps of such compounds, so either may be the nearer.", "The remaining notes are on the crystal's structure and ground state.", "The magnetic order is undecided, since the lowest states are too close to rank with confidence. The spins lie 7.1 Å or more apart and hardly couple, so they would be paramagnetic at all but the lowest temperatures.", "Without a U, the gap in r²SCAN of a compound with moments on an open d shell can be several times too narrow."], "on_the_method": {"known_error": "We have no test on magnets or on bands as narrow as its electrons' and holes', whose masses depend strongly on the functional, and whose real carriers often hop as small polarons."}}, "run_times": {"this_property": ["r²SCAN single point with band energies, 7 runs (56 atoms, 81 k-points, spin-polarised): from 80 s (bands at 1 k-point) to 7.8 min (bands at 160 k-points) on 16 vCPUs (AMD EPYC), summing to 36 min.", "BoltzTraP2, band interpolation and Boltzmann transport (56 atoms, 4 bands, 98 irreducible k-points): 2 s on 4 vCPUs (AMD EPYC).", "Together these used 9.5 vCPU-hours."]}}